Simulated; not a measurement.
{"formula": "RbNa2TlBr6", "space_group": "R3", "property": "refractive index and optical absorption", "method": {"name": "r²SCAN+rVV10 by independent particles, moved to HSE06's gap, without excitons, local fields, phonons or spin–orbit coupling", "program": "dft", "known_error": "In our tests on 54 crystals with direct gaps over 1.2 eV, it missed the refractive index measured below the gap by 3% on average, while Abbe numbers were about a quarter too high, and absorption near the edge was often only half the measured."}, "notes": ["If p, d or f levels of Tl form a band edge, spin–orbit coupling mixes them, which can brighten a weak or forbidden transition, though not one that parity forbids.", "The onsets share the error of HSE06's gap. In our tests on ten halides of Tl or Pb, HSE06 without spin–orbit coupling missed the measured gap by 0.3 eV on average, either way.", "The remaining notes are on the crystal's structure and ground state.", "The gap of a halide in r²SCAN+rVV10 is typically 25 to 35% too narrow, by our tests.", "With spin–orbit coupling a gap in r²SCAN+rVV10 is usually too narrow, so it needn't be nearer the real one than the gap without."], "caution": "Some of these results are doubtful; see the notes after them.", "values": {"refractive_index_at_long_wavelengths": 1.88, "electronic_permittivity": 3.52, "refractive_index_at_589_nm": 2.0, "birefringence_at_long_wavelengths": 0.003, "birefringence_at_589_nm": 0.001, "abbe_number": null, "onset_of_direct_absorption_at_1_per_μm_eV": 2.71, "onset_above_band_gap_eV": 0.03, "onset_of_direct_absorption_at_10_per_μm_eV": 2.89, "direct_absorption_at_589_nm_per_μm": 0, "efficiency_of_an_ideal_solar_cell_0.5_μm_thick_by_direct_absorption_percent": 8.4}, "structure": {"cell": {"a": 7.443, "c": 20.362}, "sites": [["Rb", "3a", 0, 0, 0], ["Na", "3a", 0, 0, 0.1986], ["Na", "3a", 0, 0, 0.7188], ["Tl", "3a", 0, 0, 0.529], ["Br", "9b", 0.0205, 0.3509, 0.1219], ["Br", "9b", 0.0907, 0.7437, 0.2823]], "relaxed_in": "r²SCAN+rVV10", "starting_structure": "a calculated one from the Alexandria database"}, "ground_state": {"method": "r²SCAN+rVV10", "program": "dft", "energy_above_hull_meV_per_atom": 46, "magnetic_order": "none"}, "notes_on_the_results": {"notes": ["Every transition is moved up by 0.65 eV, which makes the least direct gap 2.70 eV, as in HSE06. That is also its band gap, to within 0.02 eV.", "The transition across r²SCAN+rVV10's least direct gap, at Γ, is weak: its Kane energy 2|p|²/m is 0.71 eV, as a mean over polarisations (1.1 across c and 0.00 along c). That is summed over the 2 transitions within about 0.03 eV of the lowest. The first transition at that point whose mean Kane energy is 1 eV or more lies 2.08 eV higher.", "The polarisations' onsets lie close together: their spread, from where one reaches 1 per μm to where all do, is 0.06 eV.", "Up to 10 eV, the mean ε₂, smoothed by 0.1 eV, has peaks of 2.1 at 3.1 eV, 7.0 at 5.0 eV and 5.5 at 7.9 eV.", "The mean index rises by 0.1642 from 656 to 486 nm, for an Abbe number of 6.1, which doesn't count, since the crystal absorbs at or near those wavelengths.", "Sunlight (AM1.5G) offers 4.2 mA/cm² above the band gap of 2.68 eV, of which a film 500 nm thick on a mirror, with no reflection at its front, absorbs 3.8. With only the radiative loss of a perfect absorber with that gap, a film's efficiency would be 8.4%.", "Spin–orbit coupling, which is left out, narrows the least direct gap by 0.14 eV, and may move the onsets by as much."]}, "run_times": {"this_property": ["HSE06 single point with band energies (10 atoms, 3×3×3 k-mesh, bands at 3 k-points): 35 s on 16 vCPUs (Intel Xeon).", "r²SCAN+rVV10 single point with independent-particle optics (10 atoms, 4×4×4 k-mesh, 98 bands, k·p interpolation between the k-points): 51 s on 4 vCPUs (Intel Xeon).", "r²SCAN+rVV10 single point with independent-particle optics (10 atoms, 4×4×4 k-mesh, 1 k-point for the optics, 20 empty bands): 40 s on 4 vCPUs (Intel Xeon).", "Together these used 15 vCPU-minutes."]}}